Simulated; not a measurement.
{"formula": "K4Na2Si6O15", "space_group": "C2/c", "property": "point defect", "of": {"defect": "interstitial H"}, "method": {"name": "r²SCAN supercell at one k-point, searched from several starting structures in PBEsol, corrected for its size, and set against HSE06's band edges", "program": "VASP 6.6.1, with our DFT code for the band edges and the permittivity, and pydefect 0.10.1 for the correction", "known_error": "Hydrogen's levels were 0.07 eV from measured ones on average in eight semiconductors, though in wide gaps it came out deep where a shallow state is also seen; formation energies were 0.5 eV off for Schottky and Frenkel pairs, nearly all in halides, and a like calculation of neutral oxygen vacancies was 0.8 eV off."}, "notes": ["Charges from +1 to −1 were calculated, in a supercell of 108 atoms whose images lie 10.5 Å apart. There, at one mean-value k-point, away from Γ, VASP relaxed eleven defect structures with PBEsol, and then, with r²SCAN, the best at each charge that the defect held. A relaxation stops, often at its first step in the second functional, once it is predicted to gain under 4 meV more in the first or 8 meV in the second, and that gain is counted. One that runs out of steps may have up to 50 meV left. The size correction (after Kumagai and Oba) uses a static permittivity of 5.1 to 6.9 by axis.", "Only its likeliest places were calculated, so a lower one may have been missed. Only the nearest neighbours are listed, so longer bonds may be left out. HSE06 often makes so wide a gap too narrow, by a few tenths of an eV or, in the widest, by over 2 eV, so levels may lie further from one edge or both than is given, and one just inside the true gap may be missed. The edges' error also passes into the formation energies of charged states, and of those with a shallow or localised carrier.", "The remaining notes are on the crystal's structure and ground state.", "The gap in r²SCAN is typically 20 to 30% too narrow, by our tests."], "values": {"host_band_gap_eV": 5.99, "stable_charges": [1, -1], "transition_levels": [{"charges": "+1/-1", "above_valence_band_eV": 4.37, "below_conduction_band_eV": 1.62}], "formation_energy_with_fermi_level_at_valence_band_top_eV": {"+1": -2.37, "0": 2.96, "-1": 6.36}, "formation_energy_with_fermi_level_in_mid_gap_eV": 0.62, "growth_for_these_energies": {"favours_the_defect": "most", "chemical_potentials_from_elements_at_0_K_eV": {"H": -0.71}, "in_equilibrium_with": ["H₂ gas at 1000 K and 1 bar"]}}, "structure": {"cell": {"a": 19.759, "b": 7.329, "c": 12.685, "beta": 117.91}, "sites": [["K", "8f", 0.0634, 0.1257, 0.1686], ["K", "8f", 0.2479, 0.3167, 0.1634], ["Na", "8f", 0.0813, 0.4121, 0.5904], ["Si", "8f", 0.0665, 0.2463, 0.887], ["Si", "8f", 0.1507, 0.1076, 0.5007], ["Si", "8f", 0.1746, 0.4531, 0.3856], ["O", "4e", 0, 0.7249, 0.25], ["O", "8f", 0.0422, 0.3157, 0.9815], ["O", "8f", 0.0867, 0.0254, 0.8961], ["O", "8f", 0.1321, 0.3089, 0.435], ["O", "8f", 0.1441, 0.1144, 0.6194], ["O", "8f", 0.1457, 0.3434, 0.9021], ["O", "8f", 0.1596, 0.4164, 0.2545], ["O", "8f", 0.234, 0.04, 0.5144]], "relaxed_in": "r²SCAN", "starting_structure": "a measured one from the Crystallography Open Database"}, "ground_state": {"method": "r²SCAN", "program": "our DFT code", "energy_above_hull_meV_per_atom": 4, "magnetic_order": "none"}, "notes_on_the_results": {"notes": ["Aligned by the mean electrostatic potential, HSE06's valence-band top lies 0.82 eV below r²SCAN's, and its conduction-band bottom 0.27 eV above r²SCAN's, whose gap is 4.90 eV with the supercell's settings. Unless it is said below, a deep level stays put while those edges move, so its depth changes by that edge's shift.", "The level (+1/−1) takes more than one electron at once (negative U), and there the charge 0 lies 0.97 eV higher.", "At a charge of +1, it has 1 O at 1.09 Å, and one O atom has moved 0.8 Å towards it. At a charge of −1, it has 1 Si at 1.63 Å.", "H₂ is taken as no richer than at 1000 K and 1 bar, and all else is at 0 K. Steam and hydrogen's other gaseous compounds are counted only as solids at 0 K, so in a crystal that hydrogen reduces easily the true formation energy is higher. With the Fermi level less than 2.37 eV above the valence-band top its energy is below zero, so it would form until it had pushed the Fermi level back."]}, "run_times": {"this_property": ["Our DFT code, r²SCAN single point (54 atoms, 16 k-points): 23 s on 4 vCPUs (AMD EPYC).", "Our DFT code, HSE06 single point with band energies (54 atoms, 12 k-points, bands at 2 k-points): 6.3 min on 32 vCPUs (Intel Xeon).", "Our DFT code, r²SCAN single point with band energies (54 atoms, 30 k-points, bands at 4 k-points): 27 s on 4 vCPUs (Intel Xeon 6975P-C).", "Our DFT code, r²SCAN DFPT Γ-point phonons, permittivity and Born charges with their ground state (54 atoms, 16 k-points, further k-points of its own for the field's response): 2.1 min on 16 vCPUs (AMD EPYC).", "pydefect, finite-size charge corrections, 11 runs: 2 to 3 s each on 4 vCPUs (AMD EPYC), summing to 32 s.", "Its runs, timed or not, include those on the perfect crystal, and any on an element, but not those behind its hull of competing phases."]}}